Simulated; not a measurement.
{"formula": "SrF2", "space_group": "Fm-3m", "property": "sound speeds, the Debye temperature, and rough estimates of the thermal conductivity", "method": {"name": "Christoffel's equation for sound, starting from the crystal as relaxed in RPBE", "program": "dft", "run_in": "RPBE", "by_quantity": ["Debye temperature, longitudinal speed of sound, transverse speed of sound: RPBE, from the elastic constants"], "in_general": "The elastic constants, from strained cells in the ground state's own method, give the speeds and the Debye temperature. Cahill's model gives the conductivity of a glass, and Slack's formula a rough one for the crystal, with no scattering calculated and the anharmonicity guessed from Poisson's ratio. In our test on 51 measured crystals, with r²SCAN's elastic constants, Slack's was typically off by a factor of 2.6, either way. The ground state's own program gives the stresses. Our own scripts fit the elastic constants to them, and apply the published formulas."}, "values": {"longitudinal_sound_speed_of_a_polycrystal_in_km/s": 4.84, "shear_sound_speed_of_a_polycrystal_in_km/s": 2.67, "Debye_mean_of_the_sound_speeds_in_km/s": 2.96, "highest_sound_speed_in_any_direction_in_km/s": 5.15, "lowest_sound_speed_in_any_direction_in_km/s": 2.43, "acoustic_impedance_of_a_polycrystal_in_MRayl": 19.0, "Debye_temperature_from_the_elastic_constants_in_K": 339, "least_lattice_thermal_conductivity_at_300_K_by_Cahill's_model_in_W/(m_K)": 0.77, "lattice_thermal_conductivity_at_300_K_by_Slack's_formula_in_W/(m_K)": 7.8}, "structure": {"cell": {"a": 5.964}, "sites": [["Sr", "4a", 0, 0, 0], ["F", "8c", 0.25, 0.25, 0.25]], "relaxed_in": "RPBE", "starting_structure": "a measured one from the Crystallography Open Database"}, "notes_on_the_results": {"notes": ["Sound, from the elastic constants by the DFT code's RPBE: in a polycrystal 4.84 km/s lengthwise and 2.67 in shear, from a bulk modulus of 54.7 GPa, a shear modulus of 28.1 GPa and a density of 3.93 g/cm³. Its acoustic impedance is 19.0 MRayl.", "The three waves' speeds in km/s are 5.15, 2.43 and 2.43 along a. Over all directions they range from 2.43 to 5.15.", "Debye temperature: 339 K, from a mean speed of 2.96 km/s, which is over the single crystal's directions and weights the slowest waves most.", "Cahill's model gives 0.77 W/(m K) at 300 K for the conductivity that its lattice would have as a glass, which is roughly the least that it could have.", "Slack's formula gives 7.8 W/(m K) at 300 K, for 3 atoms in the primitive cell and a Grüneisen parameter of 1.66, which is only guessed from Poisson's ratio, 0.28. No scattering of phonons was calculated."]}, "run_times": {"this_calculation": ["RPBE relaxation in a fixed cell for the elastic constants, 2 runs (3 atoms, 7×7×7 k-mesh, 3 steps): 3 s each on 4 vCPUs (Intel Xeon)."]}}